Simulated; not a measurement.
{"material": "Ta(110) on NaF(001) (rock salt structure)", "family": "metal films on oxides and halides", "design": {"metal": "Ta(110)", "substrate": "NaF(001)"}, "interface": "Ta(110) on NaF(001) (rock salt structure)", "metal_structure": "bcc", "model": "A clean film on a clean face, at 0 K. It is strained to a common cell with at least six of its atoms to a layer, and never to a smaller one or a multiple of that, even where the two lattices match, so it usually meets the face at many different sites. The work of adhesion is the work to part them, or twice the metal's surface energy if that is less. The contact angle follows from it by the Young–Dupré equation.", "method": "r²SCAN+rVV10 with PAW at 450 eV, in the DFT code. The learned potential PET-MAD searched for the face's reconstruction and the film's placing, and DFT relaxed the lowest that it found, with the ceramic's lower half held and the film's outer layers rigid. There is no dipole correction. Each material's crystal and surface energy, and an insulator's band edges, were calculated once beforehand, and aren't among this design's timed runs.", "check_against_measurements": {"summary": "The work of adhesion was compared with published wetting, mostly read at second hand (Harding 1970, Ogino 1973, Li 1992, Gladkikh 2015, and others). Nearly all is of liquid drops, whose works were divided by 0.78, the median ratio of the liquids' measured tensions to the calculated surface energies. On 46 pairs, changes were 0.73 J/m² off, against 0.84 for predicting none, but changes of substrate alone were no better than predicting none, and Fe, Co and Ni on silica came out about 1 J/m² too low. So the least change is supported only for a change of metal. A single contact angle, fitted to all pairs, does better, at 0.60. Pairs that reacted in the laboratory were left out, though some are allowed here, such as Ti on MgO. The angle was not scored, and the height and the barrier are unchecked. Three pairs that were found later, on Y₂O₃ and BaTiO₃, were missed by 0.4 to 0.6 J/m², and leave those figures nearly as they are. Only 16 of the listed crystals were compared, so the rest are unchecked, as are films of Sb, Bi and compounds.", "properties": {"work of adhesion": {"bar": "missed, with an error in a change of 0.73 J/m² where at most 0.45 was allowed, and 73% of signs right where 80% were needed", "least_change_taken_as_resolved": "0.8 J/m²"}}, "failed": {"a work of adhesion's change between two substrates": "an error in a change of 0.68 J/m², against a bar of 0.45 and 0.60 for predicting no change"}}, "caution": "Some of these results are doubtful; see the notes after them.", "work_of_adhesion_J_per_m2": 0.42, "work_to_part_J_per_m2": 0.42, "work_to_part_before_sides_relax_J_per_m2": 1.18, "work_to_part_by_PET_MAD_J_per_m2": 0.38, "given_back_as_sides_relax_J_per_m2": {"film": 0.35, "ceramic": 0.41}, "contact_angle_degrees": 148, "metal_surface_energy_J_per_m2": 2.86, "ceramic_surface_energy_mean_of_both_faces_J_per_m2": 0.44, "first_layer_above_highest_ceramic_atom_angstrom": 2.51, "first_layer_to_nearest_ceramic_atom": {"Ta–F": {"least_angstrom": 2.22, "mean_angstrom": 3.18, "film_atoms": 7, "film_atoms_near_the_least": 3, "near_means_within_angstrom": 0.35}, "Ta–Na": {"least_angstrom": 3.23, "mean_angstrom": 3.29, "film_atoms": 7, "film_atoms_near_the_least": 7, "near_means_within_angstrom": 0.35}}, "in_the_top_angstrom_of_a_cell_of_the_bare_face": "1 F and 1 Na", "area_angstrom2": 52.2, "film_principal_strains": [-0.0093, -0.0193], "angle_as_laid_between_film_shortest_in_plane_bond_and_face_shortest_repeat_degrees": 9.5, "k_mesh": [6, 2, 1], "electron_barrier_with_HSE06_edges_eV": 2.15, "ceramic_HSE06_gap_on_its_mesh_eV": 8.73, "barrier_range_over_the_middle_atoms_eV": 0.89, "barrier_definition": "The bulk's HSE06 conduction edge, lined up on the electrostatic potential at the slab's middle atoms, less the slab's r²SCAN+rVV10 Fermi level. The range is the span of those atoms' line-ups. That span is between single sites of a thin, relaxed slab, and isn't the mean's error. In 173 test designs the innermost atoms alone moved the mean by at most about 0.25 eV.", "bulk_HSE06_and_r2SCAN_edges_seconds_on_16_CPUs": 4, "structure_relaxed_by_PET_MAD": {"cell_angstrom": [[3.232, 3.232, 0.0], [-9.696, 6.464, 0.0], [0.0, 0.0, 28.091]], "elements": ["F", "F", "F", "F", "F", "Na", "Na", "Na", "Na", "Na", "F", "F", "F", "F", "F", "Na", "Na", "Na", "Na", "Na", "F", "F", "F", "F", "F", "Na", "Na", "Na", "Na", "Na", "F", "F", "F", "F", "F", "Na", "Na", "Na", "Na", "Na", "Ta", "Ta", "Ta", "Ta", "Ta", "Ta", "Ta", "Ta", "Ta", "Ta", "Ta", "Ta", "Ta", "Ta", "Ta", "Ta", "Ta", "Ta", "Ta", "Ta", "Ta", "Ta", "Ta", "Ta", "Ta", "Ta", "Ta", "Ta"], "positions_angstrom": [[-4.846, 8.077, 5.5], [-1.614, 4.845, 5.5], [-4.846, 4.845, 5.5], [-8.078, 8.077, 5.5], [-1.614, 1.613, 5.5], [-6.463, 6.46, 5.533], [-3.231, 3.228, 5.533], [-3.231, 6.46, 5.533], [-6.463, 9.692, 5.533], [0.001, 3.228, 5.533], [-6.464, 6.464, 7.819], [-3.232, 3.232, 7.819], [-3.232, 6.464, 7.819], [0.0, 0.0, 7.819], [0.0, 3.232, 7.819], [-4.848, 8.08, 7.819], [-1.616, 4.848, 7.819], [-4.848, 4.848, 7.819], [1.616, 1.616, 7.819], [-1.616, 1.616, 7.819], [-4.892, 8.114, 10.149], [-1.564, 4.784, 10.266], [-4.814, 4.804, 10.148], [1.553, 1.668, 10.264], [-1.621, 1.61, 10.256], [-6.459, 6.449, 10.085], [-3.249, 3.237, 10.057], [-3.25, 6.471, 10.085], [0.006, -0.017, 10.058], [-0.006, 3.227, 10.064], [-6.516, 6.496, 12.271], [-3.109, 3.074, 13.037], [-3.2, 6.41, 12.27], [-0.151, 0.116, 13.039], [-0.017, 3.209, 12.968], [-4.791, 8.0, 12.481], [-1.662, 4.858, 12.584], [-4.93, 4.905, 12.478], [1.629, 1.571, 12.584], [-1.632, 1.594, 12.496], [-6.828, 10.018, 15.195], [-6.484, 12.904, 15.283], [-9.372, 12.563, 15.191], [-8.835, 15.251, 15.707], [-11.589, 14.771, 15.735], [-11.079, 17.494, 15.737], [-4.136, 10.552, 15.707], [-5.845, 9.026, 17.856], [-5.379, 11.79, 17.788], [-8.105, 11.285, 17.687], [-7.6, 14.011, 17.79], [-10.363, 13.545, 17.857], [-9.938, 16.35, 17.94], [-12.732, 15.913, 17.94], [-6.954, 10.128, 20.261], [-6.492, 12.898, 20.261], [-9.262, 12.436, 20.261], [-8.801, 15.207, 20.261], [-11.571, 14.745, 20.261], [-11.109, 17.515, 20.261], [-4.184, 10.59, 20.261], [-5.8, 8.974, 22.591], [-5.338, 11.744, 22.591], [-8.108, 11.282, 22.591], [-7.647, 14.052, 22.591], [-10.417, 13.591, 22.591], [-9.955, 16.361, 22.591], [-12.725, 15.899, 22.591]]}, "structure_relaxed_by_DFT": {"cell_angstrom": [[3.232, 3.232, 0.0], [-9.696, 6.464, 0.0], [0.0, 0.0, 28.091]], "elements": ["F", "F", "F", "F", "F", "Na", "Na", "Na", "Na", "Na", "F", "F", "F", "F", "F", "Na", "Na", "Na", "Na", "Na", "F", "F", "F", "F", "F", "Na", "Na", "Na", "Na", "Na", "F", "F", "F", "F", "F", "Na", "Na", "Na", "Na", "Na", "Ta", "Ta", "Ta", "Ta", "Ta", "Ta", "Ta", "Ta", "Ta", "Ta", "Ta", "Ta", "Ta", "Ta", "Ta", "Ta", "Ta", "Ta", "Ta", "Ta", "Ta", "Ta", "Ta", "Ta", "Ta", "Ta", "Ta", "Ta"], "positions_angstrom": [[-4.846, 8.077, 5.5], [-1.614, 4.845, 5.5], [-4.846, 4.845, 5.5], [-8.078, 8.077, 5.5], [-1.614, 1.613, 5.5], [-6.463, 6.46, 5.533], [-3.231, 3.228, 5.533], [-3.231, 6.46, 5.533], [-6.463, 9.692, 5.533], [0.001, 3.228, 5.533], [-6.464, 6.464, 7.819], [-3.232, 3.232, 7.819], [-3.232, 6.464, 7.819], [0.0, 0.0, 7.819], [0.0, 3.232, 7.819], [-4.848, 8.08, 7.819], [-1.616, 4.848, 7.819], [-4.848, 4.848, 7.819], [1.616, 1.616, 7.819], [-1.616, 1.616, 7.819], [-4.888, 8.111, 10.084], [-1.569, 4.789, 10.214], [-4.816, 4.808, 10.085], [1.558, 1.663, 10.214], [-1.622, 1.609, 10.224], [-6.456, 6.447, 10.066], [-3.252, 3.239, 10.102], [-3.249, 6.472, 10.066], [0.008, -0.02, 10.104], [-0.007, 3.225, 10.142], [-6.519, 6.505, 12.18], [-3.104, 3.071, 12.993], [-3.189, 6.407, 12.18], [-0.156, 0.126, 12.992], [-0.014, 3.215, 12.819], [-4.781, 7.998, 12.495], [-1.667, 4.873, 12.604], [-4.929, 4.914, 12.494], [1.644, 1.565, 12.604], [-1.629, 1.6, 12.484], [-6.852, 10.043, 15.191], [-6.483, 12.906, 15.298], [-9.347, 12.538, 15.189], [-8.826, 15.244, 15.707], [-11.588, 14.771, 15.718], [-11.083, 17.496, 15.718], [-4.144, 10.563, 15.707], [-5.837, 9.02, 17.864], [-5.38, 11.794, 17.804], [-8.103, 11.286, 17.699], [-7.594, 14.01, 17.804], [-10.37, 13.551, 17.865], [-9.945, 16.359, 17.955], [-12.727, 15.908, 17.955], [-6.95, 10.13, 20.21], [-6.488, 12.901, 20.21], [-9.258, 12.439, 20.21], [-8.797, 15.209, 20.21], [-11.567, 14.748, 20.21], [-11.105, 17.518, 20.21], [-4.18, 10.592, 20.21], [-5.796, 8.976, 22.54], [-5.334, 11.746, 22.54], [-8.104, 11.285, 22.54], [-7.643, 14.055, 22.54], [-10.413, 13.593, 22.54], [-9.951, 16.363, 22.54], [-12.721, 15.902, 22.54]]}, "notes_on_the_results": {"warnings": ["The ceramic's top, from which the height is taken, is at its highest F, and 0.55 Å above the bare face's. Of the atoms in its outer 1 Å, 3 of 5 F have risen by 0.44 to 0.61 Å, 5 of 5 Na have risen by 0.10 to 0.23 Å and 2 of 5 F have sunk by 0.22 Å."]}, "run_times": ["search of a film's placings with PET-MAD (68 atoms): 44 s on 16 vCPUs (AMD EPYC).", "r²SCAN+rVV10 relaxation of a slab, 5 runs (28 to 68 atoms): 16 to 174 s each on 16 vCPUs (AMD EPYC).", "r²SCAN+rVV10 levels of a slab (68 atoms): 84 s on 16 vCPUs (Intel Xeon)."]}